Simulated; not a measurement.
{"formula": "C26H8F2N4S4", "space_group": "P-1", "property": "effective masses", "method": {"name": "r²SCAN+rVV10 without spin–orbit coupling or phonons, as the bare bands' conductivity masses, averaged over each edge's carriers at 300 K", "program": "The DFT code and BoltzTraP2 26.3.1"}, "notes": ["A carrier's mass is the harmonic mean over directions.", "The distance to the next band is the least at one k-point, among the states within 0.1 eV of the edge.", "Values are capped at 50 mₑ. A heavier mass is only rough, and the interpolation's noise can make it far too light.", "Coordinates of k are in the reciprocal axes of the conventional cell."], "caution": "Some of these results are doubtful; see the notes after them.", "values": {"electron_mass_mₑ": 1.6, "electron_masses_by_direction_mₑ": {"at 4° from b": 0.63, "at 19° from [101]": 3.2, "at 9° from [10−1]": "over 50"}, "electron_density_of_states_mass_mₑ": 3.3, "effective_density_of_conduction_states_at_300_K_per_cm3": 1.5e+20, "conduction_bottom_at": "zone-boundary point k = (0.5, 0.5, −0.5)", "distance_to_the_next_conduction_band_eV": 2.11, "hole_mass_mₑ": 7.3, "hole_masses_by_direction_mₑ": {"at 8° from c": 3.0, "at 23° from b": 21, "at 16° from the normal to the bc plane": 42}, "hole_density_of_states_mass_mₑ": 9.8, "effective_density_of_valence_states_at_300_K_per_cm3": 7.7e+20, "valence_top_at": "zone-boundary point k = (0.5, 0.5, −0.5)", "distance_to_the_next_valence_band_eV": 0.27}, "structure": {"cell": {"a": 7.58, "b": 7.754, "c": 9.162, "alpha": 101.77, "beta": 99.61, "gamma": 97.13}, "sites": [["C", "2i", 0.0371, 0.0315, 0.3637], ["C", "2i", 0.0576, 0.5165, 0.3639], ["C", "2i", 0.1154, 0.4419, 0.6139], ["C", "2i", 0.1338, 0.9436, 0.5945], ["C", "2i", 0.1648, 0.4617, 0.4733], ["C", "2i", 0.163, 0.8643, 0.8324], ["C", "2i", 0.17, 0.9746, 0.4563], ["C", "2i", 0.1755, 0.3712, 0.8634], ["C", "2i", 0.2291, 0.3854, 0.725], ["C", "2i", 0.2437, 0.8854, 0.7095], ["C", "2i", 0.2735, 0.8026, 0.9437], ["C", "2i", 0.4015, 0.3375, 0.7144], ["C", "2i", 0.4368, 0.7782, 0.9029], ["H", "2i", 0.1042, 0.5262, 0.2598], ["H", "2i", 0.2374, 0.775, 0.0468], ["H", "2i", 0.2975, 0.9521, 0.4231], ["H", "2i", 0.4504, 0.2658, 0.0343], ["N", "2i", 0.1359, 0.359, 0.9782], ["N", "2i", 0.4576, 0.7067, 0.2834], ["S", "2i", 0.0547, 0.083, 0.1891], ["S", "2i", 0.4571, 0.8293, 0.732], ["F", "2i", 0.3252, 0.4217, 0.4506]], "relaxed_in": "r²SCAN+rVV10", "starting_structure": "a measured one from the Crystallography Open Database"}, "ground_state": {"method": "r²SCAN+rVV10", "program": "dft", "energy_above_hull_meV_per_atom": 379, "magnetic_order": "none"}, "notes_on_the_results": {"notes": ["Electrons, whose edge lies at the zone-boundary point k = (0.5, 0.5, −0.5): 0.63 mₑ at 4° from b, 3.22 at 19° from [101] and 64 at 9° from [10−1], with a harmonic mean of 1.56. Their density-of-states mass, with all bands and valleys, is 3.29 mₑ. At the edge's own wavevector, the next band lies 2.23 eV higher. Among the states within 0.1 eV of the edge, that vertical distance falls to about 2.11 eV.", "HSE06 puts the valence top at zone-boundary point k = (0, 0.5, −0.5), so the holes' masses may differ from these.", "The gap of these bands, 0.45 eV, is well under HSE06's with spin–orbit coupling, 0.78, so their edges may be other states than the real ones, or have other shapes.", "The remaining notes are on the crystal's structure and ground state.", "Its volume ends 6% smaller than in the measured structure from which it began. The calculation leaves out thermal and zero-point expansion.", "In r²SCAN+rVV10, a gap as narrow as this crystal's is often half the real one, or less."], "on_the_method": {"known_error": "We have no test on crystals of molecules or on bands as narrow as its holes', whose masses depend strongly on the functional, and whose real carriers often hop as small polarons."}}, "run_times": {"this_property": ["r²SCAN+rVV10 single point with band energies, 5 runs (44 atoms, 48 k-points): from 16 s (bands at 61 k-points) to 42 s (bands at 320 k-points) on 16 vCPUs (AMD EPYC), summing to 2.4 min.", "BoltzTraP2, band interpolation and Boltzmann transport (44 atoms, 3 bands, 577 irreducible k-points): 7 s on 4 vCPUs (AMD EPYC).", "Together these used 38 vCPU-minutes."]}}